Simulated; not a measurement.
{"formula": "Rh2AgGa2", "space_group": "P4/mbm", "property": "orbital make-up of the electronic states", "method": {"name": "r²SCAN, with Löwdin's projections of the states", "program": "our DFT code", "known_error": "In our tests on 61 crystals, our DFT code and VASP agreed within 0.05 eV on a centre and 1 point on a share nine times in ten, but another choice of orbitals often changes a share by 10 to 60% of itself, and typically moves a centre by 0.1 eV, or by 0.3 for an early metal's d and 0.7 for a metal's p."}, "notes": ["Our DFT code projects the states on free atoms' orbitals, made orthogonal by Löwdin's method, and our own script averages over energy, so counts and shares are approximate.", "A shell's centre is the mean energy of the middle 80% of its filled states, over all its element's atoms, and its marks are the means around their 10% and 90% points. Its count includes its share of the bonds, so a formally empty shell has one too.", "Energies are from the Fermi level, and states are counted down to −12 eV, or −17 for Ga 4s and Ga 4p. A shell may have gaps between its marks, so its centre is a mean and needn't be a level. Weight in a distant band can pull a mark far out, and the centre too.", "Densities of states are of both spins, and are converged to about 5%, except beside narrow peaks and in dips. Those at the Fermi level are averaged over about 0.1 eV, so beside a steep edge they take in its tail.", "The rest of the states lies in shells that aren't named, such as most elements' outer s, or in no orbital, as between the atoms. Most metals' empty p shells aren't projected on, so their neighbours' counts and shares take in part of that weight."], "values": {"filled_shells": {"Rh 4d": {"electrons_per_atom": 8.5, "centre_eV": -2.36, "lower_mark_eV": -4.8, "upper_mark_eV": -0.9}, "Ag 4d": {"electrons_per_atom": 9.8, "centre_eV": -4.72, "lower_mark_eV": -5.6, "upper_mark_eV": -3.0}, "Ga 4s": {"electrons_per_atom": 1.1, "centre_eV": -7.32, "lower_mark_eV": -9.5, "upper_mark_eV": -3.4}, "Ga 4p": {"electrons_per_atom": 2.1, "centre_eV": -3.87, "lower_mark_eV": -7.5, "upper_mark_eV": -0.8}}, "states_at_the_fermi_level_per_eV_per_atom": 0.35, "mean_states_per_eV_per_atom_in_ranges_from_the_fermi_level": {"−1.5 to 0 eV": 0.82, "−0.3 to 0 eV": 0.42, "0 to 0.3 eV": 0.29, "0 to 1.5 eV": 0.29}, "shares_at_the_fermi_level_percent": {"Rh 4d": 50, "Ga 4p": 33, "Ag 4d": 4, "Ga 4s": 3, "the rest": 10}, "states_at_the_fermi_level_per_eV_per_atom_of_its_element": {"Rh 4d": 0.43, "Ag 4d": 0.063, "Ga 4s": 0.028, "Ga 4p": 0.29}}, "structure": {"cell": {"a": 7.127, "c": 2.907}, "sites": [["Rh", "4g", 0.1529, 0.6529, 0], ["Ag", "2b", 0, 0, 0.5], ["Ga", "4h", 0.3575, 0.8575, 0.5]], "relaxed_in": "r²SCAN", "starting_structure": "a calculated one from the Alexandria database"}, "ground_state": {"method": "r²SCAN", "program": "our DFT code", "energy_above_hull_meV_per_atom": 96, "magnetic_order": "none"}, "notes_on_the_results": {"notes": ["Within 1.5 eV of the Fermi level the density of states, per eV and atom and averaged over about 0.1 eV, is highest (1.58) at the lower end of that range. Within 1.5 eV of the Fermi level it is lowest (0.25) at +0.80 eV."]}, "run_times": {"this_property": ["Our DFT code, r²SCAN single point with density of states (10 atoms, 300 k-points, 1,863-point k-mesh for the density of states): 16 s on 16 vCPUs (Intel Xeon)."]}}